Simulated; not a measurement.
{"what": "the Zr 3d XPS line, atom by atom", "series": ["the Zr 3d line in this stack, by the atom's bonds and depth, with typical atoms of the commonest and the most unlike bondings"], "stack": "orthorhombic Hf₀.₅Zr₀.₅O₂ between W(001) electrodes with 6.0 more O per nm²", "model": "The clean cell has 274 atoms and an area of 133 Å², with sides of 11.4 and 11.7 Å. It repeats the electrode and the oxide with no vacuum, so it's a shorted capacitor with two interfaces, whose outer planes of metal are 18.6 Å apart. The electrode is 6 atomic planes of bcc W(001). It's strained by +3.0% and −1.2% in the plane, to fit the oxide, which has r²SCAN's lattice. The oxide has 8 O atoms beyond its formula for each interface. Its interior is polarised across the layers, from interface 2 towards interface 1, and its planes of Hf and Zr alternate. From interface 1 to 2, its planes of 10 cations have 18, 20, 20, 20, 20, 20 and 18 O atoms before, between and after them. The learned potential PET-MAD annealed its faces from 2200 K, with springs that kept the electrode whole and the layers from mixing. r²SCAN took the lowest of 3 such stacks, tried 14 local disturbances on it (none of the last round lowered it by over 0.06 eV), and relaxed its atoms and period. It is one model, and a real interface has many structures. ", "method": "XPS binding energies by ΔSCF in VASP 6.6.1, with plane waves to 420 eV and PAW potentials, in the meta-GGA r²SCAN, the meta-GGA LAK and the GGA PBEsol, each self-consistent. A binding energy is the total energy with one core electron taken from one atom, less the ground state's, with the atoms held. The valence electrons relax about the hole. The hole is spherical and has no spin, and the other core electrons are frozen, so there are no multiplets, spin–orbit splittings, satellites or widths. The structures were relaxed beforehand in our DFT code's r²SCAN. The runs have the one k-point (¼, ¼, 0), 0.2 eV of Gaussian smearing and no spin. The electron goes to the Fermi level, so the cell stays neutral. The hole's periodic images are removed by this study's own model of a Gaussian charge between grounded plates, with the oxide's calculated optical permittivity. The metal's electrons screen the hole, partly on its own atom, whose gain is counted in the bands within about 1 eV of the Fermi level. Holes are made only in the metal and within about 5.5 Å of it, since in so small a cell a further one and its images can pull the oxide's conduction band down to the Fermi level. The PAW files are Hf_sv_GW, O, W_sv_GW and Zr_sv. Where mixing didn't settle, a run went on by direct minimisation, and any error from FEXCP is that first try's.", "known_errors": "Against measurements, this study's HSE06 values (r²SCAN's at metals) were off on average by 0.32 eV (28.4%) in 55 shifts of atoms at interfaces or defects (with the right sign in 50 of the 51 of 0.3 eV or more), 0.33 eV (12.1%) in 16 shifts between layers (with the right sign in 16 of the 16 of 0.3 eV or more) and 0.42 eV (42% of a typical shift of 1 eV) in 38 lines counted from another element's or from a metal's Fermi level. Our marks are 25% with nine right signs in ten for each of the first two groups, and 0.5 eV for the third. By those, the first misses. Without GeO₂'s values, whose miss led us to change Ge's PAW file, the first group was 0.29 eV (26.6%) off, and the first misses. 49 more measured values have no calculated one. A measured peak's assignment to a bonding is itself often inferred, and some were measured on another shell, as Ga's and Ge's 3d. As a test of the frozen core, HSE06's shifts between gas molecules were set against all-electron ΔSCF in PySCF: Zr 3d was, in one shift, 0.09 eV (4%) too large. The oxide's binding energies include this model's interface dipole, and are probably too high: against 18 measurements, such stacks' barriers for electrons in our DFT code's HSE06 were 0.8 eV off on average (25%) with oxidised interfaces and 1.3 eV (42%) with stoichiometric ones, mostly too low. In r²SCAN, in two stacks on Ru, a 4 × 4 mesh of k-points lowered the metal's line by 0.12 to 0.13 eV, which can be most of a metal atom's shift, and six of the oxide's by up to 0.06 eV (6% of a shift of 1 eV). In four stacks, twice the area moved eight of the oxide's lines by −0.07 to +0.12 eV. It raised most those whose hole draws part of an electron into the oxide, as happens where the barrier is low. ", "notes": ["No value is given where the hole and its periodic images pull an empty level of the oxide down to the Fermi level, and so draw electrons from the metal, which sudden photoemission need not do. That is so in r²SCAN, LAK and PBEsol for Zr212 and Zr217.", "A hole within 3.5 Å of the metal can take much of an electron from it. Its value is then that of this well-screened state, which lies up to about 1 eV under the poorly screened one, may hold only part of the line's intensity, and doesn't count in a mean line. That is so in r²SCAN, LAK and PBEsol for Zr94 and Zr96."], "conventions": "A shift is positive where the binding energy is higher, and counts from a layer's mean line in the clean stack: Zr 3d from that of the orthorhombic Hf₀.₅Zr₀.₅O₂. A mean line is that of the layer's regular inner atoms, with their mean initial state and the mean screening of up to three of them. In the oxide they are those 3 to 5.5 Å from the metal, which screens them more than it would a thick film, and so unevenly that this zero is uncertain by a few tenths of an eV. A shift's initial-state part is that of the core's Kohn–Sham level in the ground state, and its final-state part is the rest, which comes from how the hole is screened. Each binding energy is calculated as a difference from the same line in a gas. A shift uses no measured value. Bader charges are our DFT code's, in r²SCAN, without the hole. Atoms keep their numbers in the clean stack. A depth counts from the plane that divides two layers, which an interface's own atoms can lie on either side of.", "mean_lines": [{"line": "Zr 3d", "layer": "orthorhombic Hf₀.₅Zr₀.₅O₂", "inner_atoms": 5, "of_which_a_hole_counts_in_the_mean": 0, "shift_eV": "the zero", "standard_deviation_of_their_initial_state_shifts_in_PBEsol_eV": 0.2}], "atoms_with_a_hole": [{"atom": "Zr96", "place": "3.1 Å into the orthorhombic Hf₀.₅Zr₀.₅O₂ from the electrode's outer plane at interface 1", "bonds_angstrom": {"O85": 1.985, "O116": 2.074, "O86": 2.115, "O106": 2.125, "O266": 2.159, "O101": 2.224, "O115": 2.519}, "bader_charge": 2.63, "Zr 3d binding energy from the Fermi level, less that of gaseous ZrF₄ from the vacuum, eV": {"r²SCAN": -9.44, "LAK": -9.34, "PBEsol": -9.4}, "its_gain_of_electrons_with_the_hole_in_r²SCAN": 0.67}, {"atom": "Zr94", "place": "3.1 Å into the orthorhombic Hf₀.₅Zr₀.₅O₂ from the electrode's outer plane at interface 1", "bonds_angstrom": {"O83": 2.043, "O84": 2.091, "O262": 2.093, "O114": 2.093, "O104": 2.134, "O113": 2.232, "O100": 2.326}, "bader_charge": 2.65, "Zr 3d binding energy from the Fermi level, less that of gaseous ZrF₄ from the vacuum, eV": {"r²SCAN": -9.32, "LAK": -9.19, "PBEsol": -9.31}, "its_gain_of_electrons_with_the_hole_in_r²SCAN": 0.63}, {"atom": "Zr212", "place": "5.5 Å into the orthorhombic Hf₀.₅Zr₀.₅O₂ from the electrode's outer plane at interface 2", "bonds_angstrom": {"O202": 2.017, "O232": 2.074, "O189": 2.151, "O222": 2.167, "O201": 2.235, "O191": 2.311, "O219": 2.383}, "bader_charge": 2.69}, {"atom": "Zr217", "place": "5.4 Å into the orthorhombic Hf₀.₅Zr₀.₅O₂ from the electrode's outer plane at interface 2", "bonds_angstrom": {"O206": 2.028, "O237": 2.115, "O191": 2.151, "O225": 2.178, "O208": 2.223, "O196": 2.364, "O222": 2.397, "O236": 2.668}, "bader_charge": 2.7}], "PBEsol's initial-state shifts of all the Zr atoms, with no hole": [{"layer": "orthorhombic Hf₀.₅Zr₀.₅O₂", "bonded_to": "six O", "atoms": 1, "mean_eV": -0.15}, {"layer": "orthorhombic Hf₀.₅Zr₀.₅O₂", "bonded_to": "seven O", "atoms": 28, "mean_eV": 0.07, "range_eV": [-0.24, 0.33]}, {"layer": "orthorhombic Hf₀.₅Zr₀.₅O₂", "bonded_to": "eight O", "atoms": 1, "mean_eV": 0.33}], "median minutes for one hole on 32 CPUs, with each functional starting from the last one's orbitals": {"PBEsol": 20.3, "r²SCAN": 15.7, "LAK": 16.5}, "run_times": ["single points of the ground state in VASP, in PBEsol, then r²SCAN, then LAK (274 atoms): 2,642 s on 32 vCPUs (AMD EPYC).", "single points with a core hole in VASP, in PBEsol, then r²SCAN, then LAK, 4 runs (274 atoms): 2,047 to 7,012 s each on 32 vCPUs (AMD EPYC, Intel Xeon)."]}